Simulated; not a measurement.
{"formula": "LiTaO3", "space_group": "P4mm", "property": "relaxed structure and formation energy", "method": {"name": "r²SCAN", "program": "dft", "known_error": "On oxides and halides in our tests, it missed measured formation enthalpies by 0.07 eV per atom and volumes by 1% on average. Its competing phases and elements may have used any of our builds. Put on one zero, their energies agreed within 0.13 meV per atom in nine of ten, but about one magnetic run in fifty ended in another state."}, "notes": ["A learned potential took the relaxation's first steps, and DFT finished it. No distortion of lower symmetry was looked for, except any that an order of spins or orbitals brings, so the crystal may be unstable against one.", "The values with spin–orbit coupling rest on a further run, with no atom moved. All the others leave it out.", "The hull is built from a list of measured and predicted phases of these elements, in the same method. Most of those were relaxed by a learned potential and then loosely by DFT, which in a few left the potential's cell as it was.", "In our tests the cohesive energies of 22 transition metals missed by 0.4 eV per atom on average, and a compound carries its elements' errors in proportion.", "A label such as O1 counts that element's sites, in the structure's order.", "The formation energy is relative to bcc Li, bcc Ta and O₂ molecules.", "The gap in r²SCAN is typically 20 to 30% too narrow, by our tests."], "values": {"formation_energy_eV_per_atom": -2.853, "energy_above_hull_meV_per_atom": 93, "cohesive_energy_eV_per_atom": 6.46, "band_gap_eV": 2.81, "gap_is_direct": false, "least_direct_gap_eV": 3.8, "density_g_per_cm3": 6.35, "volume_Å3_per_atom": 12.34, "magnetic_order": "none", "formation_energy_with_spin_orbit_eV_per_atom": -2.85, "band_gap_with_spin_orbit_eV": 2.79, "least_direct_gap_with_spin_orbit_eV": 3.74, "dimensions_of_bonding": 3, "is_polar": true, "nearest_neighbours_Å": {"Ta–O": 1.82, "Li–O": 2.1}, "neighbours": {"Li": "4 O at 2.10 Å [LiO₄, all to one side, with angles of 82 and 137°]", "Ta": "6 O (1 at 1.82, 4 at 1.98 and 1 at 2.20 Å) [TaO₆ octahedron, uneven bonds, angles 81 to 99°]", "O1": "2 Ta at 1.82 and 2.20 Å (180° apart)", "O2": "2 Ta at 1.98 Å and 2 Li at 2.10 Å"}, "shortest_distances_of_other_pairs_Å": {"Li–Ta": 2.97, "Li–Li": 3.92, "Ta–Ta": 3.92}, "lowest_mixture_of_other_formulas": [{"formula": "LiTa3O8", "space_group": "C2/c", "share_of_atoms": 0.6, "formation_energy_eV_per_atom": -3.04, "structure_is_from": "the Materials Project"}, {"formula": "Li3TaO4", "space_group": "C2/c", "share_of_atoms": 0.4, "formation_energy_eV_per_atom": -2.71, "structure_is_from": "the Materials Project"}], "energy_above_that_mixture_meV_per_atom": 55}, "measured": ["Measured on LiTaO3 (R3c): band gap 4.7 eV.", "Measured on LiTaO3 (trigonal, R3c): density 7.451 g/cm³ (293 K).", "Measured on LiTaO3 (3m, R3c): density 7.45 g/cm³ (single crystal).", "Measured on LiTaO3 (R3c): density 7.35 g/cm³ (powder, 293 K).", "Measured on LiTaO3 (hexagonal, R3c): formation enthalpy -1419.2 kJ/mol (298 K).", "Measured on LiTaO3 (R3c): smallest direct gap 4.9 eV (298 K).", "Measured on LiTaO3 (R3c): volume 10.57 Å³/atom (293 K, diffraction)."], "structure": {"cell": {"a": 3.916, "c": 4.022}, "sites": [["Li", "1a", 0, 0, 0], ["Ta", "1b", 0.5, 0.5, 0.2644], ["O", "1b", 0.5, 0.5, 0.7168], ["O", "2c", 0.5, 0, 0.1911]], "relaxed_in": "r²SCAN", "before_relaxation": {"source": "a calculated one from the Open Quantum Materials Database", "space_group": "P4mm", "cell": {"a": 3.91, "c": 4.002}, "sites": [["Li", "1a", 0, 0, 0], ["Ta", "1b", 0.5, 0.5, 0.282], ["O", "1b", 0.5, 0.5, 0.7421], ["O", "2c", 0.5, 0, 0.2113]]}}, "notes_on_the_results": {"notes": ["Through its 4 O, Li shares edges with 4 Ta, and corners with 4 Li (Li–O–Li 137°). Through its 6 O, Ta shares edges with 4 Li, and corners with 6 Ta (Ta–O–Ta 163 to 180°).", "The crystal lies 93 meV per atom above another structure of this formula, a measured one (COD 2101846) in space group R3c. That structure has a formation energy of −2.946 eV per atom and 10.5 Å³ per atom, and is listed with 10 atoms in its primitive cell. On its own mesh of k-points, that structure's gap is 4.4 eV in r²SCAN.", "No moments survive from a start with parallel spins.", "The band gap is indirect, from R to Γ. The least direct gap lies at Γ."]}, "run_times": {"relaxation_and_ground_state": ["The learned potential PET-MAD, first guess at the structure, which DFT may not use (5 atoms): 10 s on 4 vCPUs (Intel Xeon).", "r²SCAN single point, 3 runs (5 atoms): from 5 s (5×5×5 k-mesh) to 7 s (588 k-points) on 4 vCPUs (AMD EPYC), summing to 18 s.", "r²SCAN relaxation (5 atoms, 128 k-points, 5 steps): 8 s on 4 vCPUs (AMD EPYC).", "r²SCAN single point with band energies, 2 runs (5 atoms, 128 k-points): 5 s (bands at 20 k-points) and 6 s (bands at 109 k-points) on 4 vCPUs (AMD EPYC).", "r²SCAN+SOC single point with band energies (5 atoms, 5×5×5 k-mesh, bands at 12 k-points): 6 s on 4 vCPUs (AMD EPYC).", "Together these used 3.5 vCPU-minutes."]}}